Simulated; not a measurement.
{"formula": "C8H12B2N4O5", "space_group": "P2_12_12", "property": "band gap", "method": {"name": "HSE06, without phonons or spin–orbit coupling, but for the values that name the coupling", "program": "dft", "known_error": "In our tests on crystals of molecules or rare-gas atoms, HSE06's gap was 2 to 4.6 eV narrower than our G₀W₀'s and 3.8 narrower than one measured band gap, though 0.3 above one edge of absorption."}, "notes": ["Coordinates of k are in the reciprocal axes of the conventional cell."], "caution": "The crystal's structure or ground state is in some doubt; see the notes after the results.", "values": {"band_gap_eV": 4.84, "gap_type": "indirect", "valence_top_at": "Γ", "conduction_bottom_at": "zone-boundary point k = (0, 0, 0.5)", "least_direct_gap_eV": 4.91, "least_direct_gap_at": "zone-boundary point k = (0, 0, 0.5)", "band_gap_with_spin_orbit_eV": 4.84}, "structure": {"cell": {"a": 7.607, "b": 20.388, "c": 3.528}, "sites": [["C", "4c", 0.0342, 0.3655, 0.2247], ["C", "4c", 0.1099, 0.3041, 0.1735], ["C", "4c", 0.1455, 0.412, 0.389], ["C", "4c", 0.1284, 0.8393, 0.5892], ["H", "4c", -0.0078, 0.8295, 0.5187], ["H", "4c", 0.0356, 0.2637, 0.0518], ["H", "4c", 0.0571, 0.967, 0.3131], ["H", "4c", 0.1004, 0.4615, 0.445], ["H", "4c", 0.1749, 0.0404, -0.0545], ["H", "4c", 0.2137, 0.7032, 0.8471], ["B", "4c", 0.1583, 0.6163, 1.094], ["O", "2a", 0, 0, 0.1491], ["O", "4c", 0.2123, 0.5546, 0.168], ["O", "4c", 0.2376, 0.1596, 0.0969], ["N", "4c", 0.1872, 0.8996, 0.521], ["N", "4c", 0.2234, 0.7903, 0.734]], "relaxed_in": "r²SCAN+rVV10", "starting_structure": "a measured one from the Crystallography Open Database"}, "ground_state": {"method": "r²SCAN+rVV10", "program": "dft", "energy_above_hull_meV_per_atom": 228, "band_gap_eV": 3.61, "magnetic_order": "none"}, "notes_on_the_results": {"notes": ["Spin–orbit coupling doesn't change the gap in r²SCAN on this structure, and so is taken not to change HSE06's.", "The remaining notes are on the crystal's structure and ground state.", "The crystal's relaxation moved far from the starting structure.", "Its volume ends 7% smaller than in the measured structure from which it began. The calculation leaves out thermal and zero-point expansion."]}, "run_times": {"this_property": ["HSE06 single point with band energies (62 atoms, 18 k-points, bands at 6 k-points): 95 s on 16 vCPUs (Intel Xeon).", "r²SCAN single point (62 atoms, 20 k-points): 42 s on 4 vCPUs (Intel Xeon).", "r²SCAN single point (62 atoms, 72 k-points): 34 s on 16 vCPUs (Intel Xeon).", "r²SCAN single point with band energies, 2 runs (62 atoms, 20 k-points): 21 s (bands at 13 k-points) and 32 s (bands at 64 k-points) on 16 vCPUs (Intel Xeon).", "r²SCAN+SOC single point with band energies (62 atoms, 20 k-points, with a search for the band edges over many further k-points): 2.4 min on 16 vCPUs (Intel Xeon).", "Together these used 89 vCPU-minutes.", "Of these, the runs added for a study of the band edges with spin–orbit coupling (methods run: r²SCAN, r²SCAN+SOC) used 64 vCPU-minutes.", "A calculation may also rest on runs that weren't added for it."]}}